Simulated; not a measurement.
{"formula": "Hf2Pd9Zn", "space_group": "P4/mmm", "property": "orbital make-up of the electronic states", "method": {"name": "r²SCAN, with Löwdin's projections of the states", "program": "our DFT code", "known_error": "In our tests on 61 crystals, our DFT code and VASP agreed within 0.05 eV on a centre and 1 point on a share nine times in ten, but another choice of orbitals often changes a share by 10 to 60% of itself, and typically moves a centre by 0.1 eV, or by 0.3 for an early metal's d and 0.7 for a metal's p."}, "notes": ["Our DFT code projects the states on free atoms' orbitals, made orthogonal by Löwdin's method, and our own script averages over energy, so counts and shares are approximate.", "A shell's centre is the mean energy of the middle 80% of its filled states, over all its element's atoms, and its marks are the means around their 10% and 90% points. Its count includes its share of the bonds, so a formally empty shell has one too.", "In our tests against measurement (in arXiv:1505.05245 and arXiv:2007.11150), r²SCAN put the d states of Zn and Cd 1.6 to 3.2 eV too high.", "Energies are from the Fermi level, and states are counted down to −12 eV, or −17 for Hf 5d and Zn 3d. A shell may have gaps between its marks, so its centre is a mean and needn't be a level. Weight in a distant band can pull a mark far out, and the centre too.", "Densities of states are of both spins, and are converged to about 5%, except beside narrow peaks and in dips. Those at the Fermi level are averaged over about 0.1 eV, so beside a steep edge they take in its tail.", "The rest of the states lies in shells that aren't named, such as most elements' outer s, or in no orbital, as between the atoms. Most metals' empty p shells aren't projected on, so their neighbours' counts and shares take in part of that weight.", "These states are calculated without spin–orbit coupling, which would split Hf 5d."], "structure": {"cell": {"a": 3.969, "c": 11.736}, "sites": [["Hf", "2g", 0, 0, 0.3256], ["Pd", "1c", 0.5, 0.5, 0], ["Pd", "2e", 0, 0.5, 0.5], ["Pd", "2h", 0.5, 0.5, 0.3328], ["Pd", "4i", 0, 0.5, 0.164], ["Zn", "1a", 0, 0, 0]], "relaxed_in": "r²SCAN", "starting_structure": "a calculated one from the Alexandria database"}, "values": {"filled_shells": {"Hf 5d": {"electrons_per_atom": 2.7, "centre_eV": -3.17, "lower_mark_eV": -5.1, "upper_mark_eV": -0.7}, "Pd 4d": {"electrons_per_atom": 9.3, "centre_eV": -2.89, "lower_mark_eV": -4.8, "upper_mark_eV": -1.0}, "Zn 3d": {"electrons_per_atom": 10.0, "centre_eV": -6.84, "lower_mark_eV": -6.9, "upper_mark_eV": -6.3}}, "states_at_the_fermi_level_per_eV_per_atom": 0.48, "mean_states_per_eV_per_atom_in_ranges_from_the_fermi_level": {"−1.5 to 0 eV": 1.0, "−0.3 to 0 eV": 0.68, "0 to 0.3 eV": 0.29, "0 to 1.5 eV": 0.14}, "shares_at_the_fermi_level_percent": {"Pd 4d": 64, "Hf 5d": 13, "the rest": 23}, "states_at_the_fermi_level_per_eV_per_atom_of_its_element": {"Hf 5d": 0.36, "Pd 4d": 0.41, "Zn 3d": 0.016}}, "ground_state": {"method": "r²SCAN", "program": "our DFT code", "energy_above_hull_meV_per_atom": 5, "magnetic_order": "none"}, "notes_on_the_results": {"notes": ["Within 1.5 eV of the Fermi level the density of states, per eV and atom and averaged over about 0.1 eV, is highest (1.57) at the lower end of that range. Within 1.5 eV of the Fermi level it is lowest (0.057) at +0.75 eV."]}, "run_times": {"this_property": ["Our DFT code, r²SCAN single point with density of states (12 atoms, 243 k-points, 1,734-point k-mesh for the density of states): 27 s on 16 vCPUs (AMD EPYC)."]}}